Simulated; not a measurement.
{"formula": "V2O3", "space_group": "C2/c", "property": "Raman spectrum", "method": {"name": "harmonic modes at Γ, from force constants by displacements in r²SCAN+U", "program": "The DFT code, with our own scripts for the modes and their symmetries", "known_error": "In our tests on 11 magnets with a gap, ten of them with a U, half of 62 measured Raman lines were met within 1.2%, and nine in ten within 3.8%."}, "notes": ["Scattering by magnons is left out.", "The remaining notes are on the crystal's structure and ground state.", "In our tests on oxides, the gap in r²SCAN with a U missed measured ones by 0.5 eV on average, and was about as often too wide as too narrow.", "r²SCAN+U can choose the wrong magnetic order, or give one to a crystal that really has none.", "With a U, an order of the d orbitals can distort a crystal far more than it really does."], "caution": "The crystal's structure or ground state is in some doubt; see the notes after the results.", "values": {"lines_allowed_by_symmetry": 15, "strongest_line_cm-1": null, "strongest_line_percent_of_area": null, "strongest_line_efficiency_1e-9_per_cm_per_sr": null, "total_efficiency_1e-9_per_cm_per_sr": null, "lines": [{"frequency_cm-1": 221, "symmetry": "Bg", "kinetic_energy_and_motion": "V 97%"}, {"frequency_cm-1": 233, "symmetry": "Bg", "kinetic_energy_and_motion": "V 86%"}, {"frequency_cm-1": 257, "symmetry": "Ag", "kinetic_energy_and_motion": "V 96%"}, {"frequency_cm-1": 285, "symmetry": "Bg", "kinetic_energy_and_motion": "O 89%"}, {"frequency_cm-1": 292, "symmetry": "Ag", "kinetic_energy_and_motion": "V 97%"}, {"frequency_cm-1": 338, "symmetry": "Ag", "kinetic_energy_and_motion": "O 95%"}, {"frequency_cm-1": 342, "symmetry": "Bg", "kinetic_energy_and_motion": "V 62%, O 38%"}, {"frequency_cm-1": 345, "symmetry": "Ag", "kinetic_energy_and_motion": "V 86%"}, {"frequency_cm-1": 416, "symmetry": "Bg", "kinetic_energy_and_motion": "O 63%, V 37%"}, {"frequency_cm-1": 457, "symmetry": "Bg", "kinetic_energy_and_motion": "O 99%"}, {"frequency_cm-1": 459, "symmetry": "Ag", "kinetic_energy_and_motion": "O 93%; stretches V–O"}, {"frequency_cm-1": 512, "symmetry": "Ag", "kinetic_energy_and_motion": "O 96%; stretches V–O"}, {"frequency_cm-1": 573, "symmetry": "Bg", "kinetic_energy_and_motion": "O 95%; stretches V–O"}, {"frequency_cm-1": 596, "symmetry": "Ag", "kinetic_energy_and_motion": "O 96%; stretches V–O"}, {"frequency_cm-1": 651, "symmetry": "Bg", "kinetic_energy_and_motion": "O 100%; stretches V–O"}], "optical_modes_by_where_symmetry_allows_them": {"Raman": "7Ag + 8Bg", "infrared": "6Au + 6Bu"}}, "structure": {"cell": {"a": 8.631, "b": 5.074, "c": 5.545, "beta": 123.34}, "sites": [["V", "8f", 0.0955, 0.2469, 0.0482], ["O", "4e", 0, 0.0697, 0.25], ["O", "8f", 0.1527, 0.4001, 0.7579]], "relaxed_in": "r²SCAN+U (U = 1 eV on V)", "starting_structure": "a measured one from the Crystallography Open Database"}, "ground_state": {"method": "r²SCAN+U", "program": "dft", "energy_above_hull_meV_per_atom": 0, "magnetic_order": "antiferromagnetic", "kind_of_order_is_decided_in_this_method": false}, "notes_on_the_results": {"notes": ["The lines' areas aren't calculated. The DFT code gives a magnet's only in a GGA, and in PBEsol without a U this one has no gap, or almost none.", "A separate calculation of its harmonic spectrum, by frozen waves, found no imaginary mode at its own wavevectors.", "The remaining notes are on the crystal's structure and ground state.", "The crystal's relaxation began in space group R-3c with 10 atoms in the primitive cell, and didn't keep that symmetry.", "The magnetic order is undecided, since the states that were compared may fill their orbitals differently.", "Against the structure on which the magnetic orders were first compared, the lowest one's relaxation strains the crystal by up to 2.5% and shifts atoms by up to 0.07 Å."]}, "run_times": {"this_property": ["r²SCAN+U finite-difference Γ-point phonons with their ground state (20 atoms, 120 k-points, spin-polarised): 23 min on 16 vCPUs (AMD EPYC).", "PBEsol single point (20 atoms, 48 k-points, spin-polarised): 6 s on 4 vCPUs (AMD EPYC).", "Together these used 6.3 vCPU-hours."]}}